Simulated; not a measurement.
{"formula": "KTeO2F", "space_group": "P2_1/c", "property": "spin–orbit splittings at the band edges", "method": {"name": "r²SCAN with spin–orbit coupling", "program": "dft", "known_error": "In our tests on 11 semiconductors with no atom heavier than tellurium, r²SCAN's split-off energies were typically 5% under the measured ones (in Carrier and Wei, arXiv:cond-mat/0403409), while its gaps are usually too narrow, and its spin splittings have had only one test against measurement (Sakano et al., arXiv:1205.3005)."}, "notes": ["The bands, and so the gap, were made self-consistent with spin–orbit coupling, with no atom moved.", "The crystal has an inversion, which with time reversal keeps every level twofold, so no band's spins are split.", "Coordinates of k are in the reciprocal axes of the conventional cell.", "The remaining notes are on the crystal's structure and ground state.", "The gap in r²SCAN is typically 20 to 30% too narrow, by our tests."], "values": {"r²SCAN_gap_without_the_coupling_eV": 4.15, "r²SCAN_gap_with_the_coupling_eV": 4.12, "valence_top_at": "near k = (0.4, 0.04, −0.1)", "conduction_bottom_at": "near k = (0.25, 0, 0.25)", "valence_spin_splitting_meV": 0, "valence_spin_splitting_coefficient_α_eV_Å": 0, "conduction_spin_splitting_meV": 0, "conduction_spin_splitting_coefficient_α_eV_Å": 0}, "structure": {"cell": {"a": 6.195, "b": 15.024, "c": 12.97, "beta": 114.47}, "sites": [["K", "4e", 0.1599, 0.1844, 0.3687], ["K", "4e", 0.2041, 0.6833, 0.4849], ["K", "4e", 0.3375, 0.0721, 0.1003], ["Te", "4e", 0.0802, 0.0533, 0.7811], ["Te", "4e", 0.319, 0.539, 0.0915], ["Te", "4e", 0.4371, 0.1846, 0.6995], ["O", "4e", 0.1557, 0.523, 0.3997], ["O", "4e", 0.1843, 0.2454, 0.1801], ["O", "4e", 0.1815, 0.548, 0.198], ["O", "4e", 0.2728, 0.098, 0.5838], ["O", "4e", 0.3658, 0.0328, 0.3154], ["O", "4e", 0.39, 0.106, 0.821], ["F", "4e", 0.0292, 0.1494, 0.8887], ["F", "4e", 0.3397, 0.6777, 0.1124], ["F", "4e", 0.4677, 0.2429, 0.0671]], "relaxed_in": "r²SCAN", "starting_structure": "a calculated one from the Materials Project"}, "ground_state": {"method": "r²SCAN", "program": "dft", "energy_above_hull_meV_per_atom": 0, "magnetic_order": "none"}, "notes_on_the_results": {"notes": ["Without the coupling, neither edge is a threefold level that lies clear of the other bands, so no split-off energy is given."]}, "run_times": {"this_property": ["r²SCAN+SOC single point with band energies (60 atoms, 8 k-points, with a search for the band edges over many further k-points): 48 s on 16 vCPUs (AMD EPYC)."]}}